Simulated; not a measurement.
{"formula": "MnAl2AsO8", "space_group": "Cmmm", "property": "band gap", "method": {"name": "HSE06, without phonons or spin–orbit coupling", "program": "dft", "known_error": "In our tests on 44 magnetic insulators of 3d metals, HSE06 missed the measured gap, mostly an edge of absorption, by 0.7 eV on average, and was usually too wide."}, "notes": ["Those differ slightly, which adds to the error of any difference between the runs, and can by itself fail a check.", "The least direct gap is taken within one spin.", "HSE06's band edges were sought on its k-mesh, at points where the ground state's bands lie at or near their edges, and where its own levels pointed to a narrower gap. So a place that symmetry doesn't fix is usually taken from those bands, and is only rough.", "HSE06 can hold up moments and open a false gap in a compound that is really a metal, as many with one d electron or a mixed valence are.", "Coordinates of k are in the reciprocal axes of the conventional cell.", "The remaining notes are on the crystal's structure and ground state.", "r²SCAN+U can choose the wrong magnetic order, or give one to a crystal that really has none."], "caution": "Some of these results are doubtful; see the notes after them.", "structure": {"cell": {"a": 6.084, "b": 6.273, "c": 5.696}, "sites": [["Mn", "2a", 0, 0, 0], ["Al", "4l", 0, 0.5, 0.2516], ["As", "2d", 0, 0, 0.5], ["O", "4g", 0.3046, 0, 0], ["O", "4h", 0.2989, 0, 0.5], ["O", "8n", 0, 0.1927, 0.2572]], "relaxed_in": "r²SCAN+U (U = 1.7 eV on Mn)", "starting_structure": "a calculated one from the Alexandria database"}, "values": {"band_gap_eV": 0.11, "gap_type": "indirect", "valence_top_at": "Γ", "conduction_bottom_at": "zone-boundary point k = (0.5, 0.5, 0)", "least_direct_gap_eV": 0.3, "least_direct_gap_at": "near k = (0.47, 0.37, 0)", "sizes_of_the_largest_moments_within_atomic_spheres_μB": {"Mn": 2.57, "O": 0.32}}, "ground_state": {"method": "r²SCAN+U", "program": "dft", "energy_above_hull_meV_per_atom": 67, "band_gap_eV": 0.0, "magnetic_order": "ferromagnetic", "kind_of_order_is_decided_in_this_method": false}, "notes_on_the_results": {"notes": ["Both edges belong to the majority spin.", "HSE06's run for the gap ends with other moments than the ground state's: the net moment per formula unit goes from 2.37 to 2.00 μB and some moments are opposed to the others.", "The remaining notes are on the crystal's structure and ground state.", "The magnetic order is undecided, since the lowest states are too close to rank with confidence.", "The ground state's Fermi level lies about 0.7 eV below a gap of about 1.5 eV, with 1 hole between them for every 12 atoms.", "The crystal comes out as a metal with its U, which suits insulators: a U favours moments, and an order of charges or orbitals that would open a gap can be missed."]}, "run_times": {"this_property": ["HSE06 single point with band energies, 3 runs (12 atoms, 180 k-points, spin-polarised): from 41 s (bands at 9 k-points) to 71 s (bands at 14 k-points) on 16 vCPUs (AMD EPYC), summing to 2.8 min.", "PBEsol+U single point, 6 runs (12 atoms, 32 k-points, spin-polarised): 7 to 9 s each on 4 vCPUs (AMD EPYC), summing to 51 s.", "PBEsol+U search for the lowest filling of the orbitals (12 atoms, 32 k-points, spin-polarised, light settings): 6 s on 4 vCPUs (AMD EPYC).", "HSE06 single point with band energies (12 atoms, 180 k-points, bands at 9 k-points, spin-polarised): 4.6 min on 16 vCPUs (AMD EPYC).", "Together these used 2.0 vCPU-hours."]}}